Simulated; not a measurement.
{"formula": "La4PNSe2", "space_group": "P2/m", "property": "band gap", "method": {"name": "HSE06, without phonons or spin–orbit coupling", "program": "dft", "known_error": "In our tests HSE06 closed several narrow gaps, of up to 0.3 eV, and an optical one of 0.75 eV. A zero can also be false where the real crystal has a lower symmetry."}, "notes": ["The calculation keeps the crystal's symmetry, so it could miss a gap that needs orbitals or charges to order, or atoms to pair."], "structure": {"cell": {"a": 7.119, "b": 4.102, "c": 7.36, "beta": 108.72}, "sites": [["La", "2m", 0.2798, 0, 0.7885], ["La", "2n", 0.2598, 0.5, 0.2219], ["P", "1a", 0, 0, 0], ["N", "1e", 0.5, 0.5, 0], ["Se", "1f", 0, 0.5, 0.5], ["Se", "1g", 0.5, 0, 0.5]], "relaxed_in": "r²SCAN+rVV10", "starting_structure": "a calculated one from the Alexandria database"}, "values": {"band_gap_eV": 0.0}, "ground_state": {"method": "r²SCAN+rVV10", "program": "dft", "energy_above_hull_meV_per_atom": 67, "band_gap_eV": 0.0, "magnetic_order": "none"}, "run_times": {"this_property": ["HSE06 single point with band energies (8 atoms, 80 k-points, bands at 9 k-points): 23 s on 16 vCPUs (AMD EPYC)."]}}